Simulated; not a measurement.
{"formula": "Rb2KCdBr5", "space_group": "I4/mcm", "property": "relaxed structure and formation energy", "method": {"name": "r²SCAN+rVV10", "program": "dft"}, "notes": ["A learned potential took the relaxation's first steps, and DFT finished it. No distortion of lower symmetry was looked for, except any that an order of spins or orbitals brings, so the crystal may be unstable against one.", "The hull is built from a list of measured and predicted phases of these elements, in the same method. Most of those were relaxed by a learned potential and then loosely by DFT, which in a few left the potential's cell as it was.", "A label such as Br1 counts that element's sites, in the structure's order.", "The formation energy is relative to bcc Rb, bcc K, hcp Cd and solid Br₂.", "Our list of phases has no other structure of this formula, so none was compared.", "The gap of a halide in r²SCAN+rVV10 is typically 25 to 35% too narrow, by our tests."], "values": {"formation_energy_eV_per_atom": -1.65, "energy_above_hull_meV_per_atom": 48, "cohesive_energy_eV_per_atom": 2.91, "band_gap_eV": 3.4, "gap_is_direct": false, "least_direct_gap_eV": 3.48, "density_g_per_cm3": 3.87, "volume_Å3_per_atom": 34.39, "magnetic_order": "none", "dimensions_of_bonding": 3, "is_polar": false, "nearest_neighbours_Å": {"Cd–Br": 2.58, "Rb–Br": 3.32, "K–Br": 3.69}, "neighbours": {"Rb": "8 Br (2 at 3.32, 2 at 3.38 and 4 at 3.63 Å)", "K": "10 Br (8 at 3.69 and 2 at 3.94 Å)", "Cd": "4 Br at 2.58 Å [CdBr₄ tetrahedron, angles 104 to 112°]", "Br1": "4 Rb at 3.38 Å and 2 K at 3.94 Å", "Br2": "1 Cd at 2.58 Å, 3 Rb (1 at 3.32 and 2 at 3.63 Å) and 2 K at 3.69 Å"}, "shortest_distances_of_other_pairs_Å": {"Rb–Rb": 3.75}, "lowest_mixture_of_other_formulas": [{"formula": "Rb4CdBr6", "space_group": "R-3c", "share_of_atoms": 0.407, "formation_energy_eV_per_atom": -1.758, "structure_is_from": "the Materials Project"}, {"formula": "RbCdBr3", "space_group": "Pnma", "share_of_atoms": 0.37, "formation_energy_eV_per_atom": -1.463, "structure_is_from": "the Materials Project"}, {"formula": "KBr", "space_group": "Fm-3m", "share_of_atoms": 0.222, "formation_energy_eV_per_atom": -1.979, "structure_is_from": "the Materials Project"}], "energy_above_that_mixture_meV_per_atom": 48}, "structure": {"cell": {"a": 8.861, "c": 15.767}, "sites": [["Rb", "8h", 0.1498, 0.6498, 0], ["K", "4a", 0, 0, 0.25], ["Cd", "4b", 0, 0.5, 0.25], ["Br", "4c", 0, 0, 0], ["Br", "16l", 0.1621, 0.6621, 0.3513]], "relaxed_in": "r²SCAN+rVV10", "before_relaxation": {"source": "a calculated one from the Alexandria database", "space_group": "I4/mcm", "cell": {"a": 9.25, "c": 16.152}, "sites": [["Rb", "8h", 0.1583, 0.6583, 0], ["K", "4a", 0, 0, 0.25], ["Cd", "4b", 0, 0.5, 0.25], ["Br", "4c", 0, 0, 0], ["Br", "16l", 0.1565, 0.6565, 0.3509]]}}, "notes_on_the_results": {"notes": ["No moments survive from a start with parallel spins.", "The band gap is indirect, from the zone-boundary point k = (0, 0, 1) to Γ. The least direct gap lies at Γ. Here k is in the reciprocal axes of the conventional cell."], "on_the_method": {"known_error": "On compounds with a large volume per atom in our tests, it missed measured formation enthalpies by 0.06 eV per atom and volumes by 1.7% on average. Its competing phases and elements may have used any of our builds. Put on one zero, their energies agreed within 0.13 meV per atom in nine of ten, but about one magnetic run in fifty ended in another state."}}, "run_times": {"relaxation_and_ground_state": ["The learned potential PET-MAD, first guess at the structure, which DFT may not use (18 atoms): 13 s on 4 vCPUs (Intel Xeon).", "r²SCAN+rVV10 single point (18 atoms, 16 k-points, spin-polarised): 28 s on 4 vCPUs (Intel Xeon).", "r²SCAN+rVV10 relaxation, 2 runs (18 atoms): 8 s (16 k-points, 7 steps) and 8 s (75 k-points, 2 steps) on 16 vCPUs.", "r²SCAN+rVV10 single point with band energies, 2 runs (18 atoms, 16 k-points): 12 s (bands at 12 k-points) and 15 s (bands at 38 k-points) on 16 vCPUs (Intel Xeon).", "r²SCAN+rVV10 single point with band energies (18 atoms, 16 k-points, bands at 6 k-points): 37 s on 4 vCPUs (Intel Xeon).", "Together these used 17 vCPU-minutes."]}}